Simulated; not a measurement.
{"formula": "Sr2Sn", "space_group": "Pnma", "property": "Seebeck coefficient against doping and temperature", "of": {"carriers": "holes"}, "method": {"name": "Boltzmann equation at a constant relaxation time, on r²SCAN's bands with spin–orbit coupling", "program": "The DFT code and BoltzTraP2 26.3.1", "known_error": "In our tests on 18 doped crystals with gaps under 1 eV in r²SCAN, it missed 76 measured coefficients by 24 μV/K in the median, and nine in ten by under 100. Our checks add no k-points between the lines that a note describes, so a value can occasionally be off by several times what they show, above all where many bands cross near an edge, as in a supercell."}, "notes": ["The undoped values hang on the gap, and the coefficient above all on the assumption that electrons and holes have the same relaxation time. At 300 K they hold only for a perfect crystal, since a real one's defects can outnumber so few carriers.", "Each mass is that of one parabolic band with as many holes and the same conductivity or Seebeck coefficient. Those are of the holes alone, and count the undoped crystal's own among them.", "The values without an axis are for grains of all orientations side by side.", "While one sign of carrier conducts, the coefficient depends on how the relaxation time changes with energy, and not on its length. The second set of values has scattering in proportion to the density of states, which in doped crystals missed measurements by more, nearly always falling short, and sometimes had the wrong sign.", "The highest power factor is sought among the dopings of 10¹⁷ to 10²¹ per cm³ that give the coefficient the carriers' own sign, and leave the Fermi level within 0.5 eV of the gap.", "Doping only moves the Fermi level in the static crystal's bands, which is crude at 10²¹ per cm³. Phonon drag and polarons are left out, and whether the crystal can be so doped or so heated isn't calculated."], "caution": "Some of these results are doubtful; see the notes after them.", "structure": {"cell": {"a": 8.462, "b": 5.377, "c": 10.102}, "sites": [["Sr", "4c", 0.0205, 0.25, 0.1793], ["Sr", "4c", 0.1544, 0.25, 0.5745], ["Sn", "4c", 0.2518, 0.25, 0.8941]], "relaxed_in": "r²SCAN", "starting_structure": "a measured one from the Crystallography Open Database"}, "values": {"net_doping_per_cm3": [1e+18, 1e+19, 1e+20, 1e+21], "seebeck_coefficient_microvolt_per_K": {"300 K": [457, 264, 101, 33], "600 K": [365, 362, 182, 67], "900 K": [-191, 165, 247, 106]}, "seebeck_coefficient_with_scattering_by_density_of_states_microvolt_per_K": {"300 K": [398, 205, 47, -46], "600 K": [36, 286, 109, -35], "900 K": [-264, -80, 154, 0]}, "seebeck_coefficient_by_axis_microvolt_per_K": {"a": {"300 K": [452, 259, 95, -12], "600 K": [492, 348, 162, 10], "900 K": [86, 309, 215, 45]}, "b": {"300 K": [478, 285, 132, 84], "600 K": [39, 425, 260, 132], "900 K": [-320, -14, 324, 170]}, "c": {"300 K": [483, 288, 115, 77], "600 K": [241, 381, 201, 118], "900 K": [-348, null, 277, 154]}}, "conductivity_over_relaxation_time_1e18_per_ohm_m_s": {"300 K": [0.055, 0.53, 4.2, 15], "600 K": [0.045, 0.35, 3.0, 13], "900 K": [0.32, 0.33, 1.9, 11]}, "conductivity_over_relaxation_time_by_axis_1e18_per_ohm_m_s": {"a": {"300 K": [0.14, 1.3, 9.9, 24], "600 K": [0.091, 0.79, 6.5, 20], "900 K": [0.32, 0.54, 3.8, 16]}, "b": {"300 K": [0.017, 0.17, 1.5, 17], "600 K": [0.03, 0.16, 1.5, 14], "900 K": [0.47, 0.31, 1.4, 12]}, "c": {"300 K": [0.013, 0.13, 1.2, 4.3], "600 K": [0.014, 0.095, 0.86, 4.6], "900 K": [0.18, 0.13, 0.62, 4.2]}}, "undoped_seebeck_coefficient_microvolt_per_K": {"300 K": -289, "600 K": -231, "900 K": -230}, "undoped_seebeck_coefficient_with_scattering_by_density_of_states_microvolt_per_K": {"300 K": -710, "600 K": -392, "900 K": -271}, "undoped_seebeck_coefficient_by_axis_microvolt_per_K": {"a": {"300 K": 521, "600 K": 205, "900 K": 35}, "b": {"300 K": -835, "600 K": -463, "900 K": -336}, "c": {"300 K": -538, "600 K": -403, "900 K": -372}}, "undoped_conductivity_over_relaxation_time_1e18_per_ohm_m_s": {"300 K": 0.00011, "600 K": 0.036, "900 K": 0.34}, "undoped_conductivity_over_relaxation_time_by_axis_1e18_per_ohm_m_s": {"a": {"300 K": 0.00012, "600 K": 0.036, "900 K": 0.31}, "b": {"300 K": 0.00016, "600 K": 0.056, "900 K": 0.52}, "c": {"300 K": 3.7e-05, "600 K": 0.016, "900 K": 0.19}}, "undoped_carriers_of_each_sign_per_cm3": {"300 K": 630000000000000.0, "600 K": 2.8e+17, "900 K": 3.8e+18}, "fermi_level_below_the_valence_band_top_eV": {"300 K": [-0.08, -0.01, 0.08, 0.25], "600 K": [-0.22, -0.1, 0.03, 0.22], "900 K": [-0.29, -0.22, -0.04, 0.18]}, "conductivity_mass_in_electron_masses": {"300 K": [0.51, 0.53, 0.67, 1.9], "600 K": [0.8, 0.81, 0.95, 2.2], "900 K": [1.3, 1.3, 1.5, 2.6]}, "seebeck_mass_in_electron_masses": {"300 K": [0.76, 0.76, 0.79, 1.1], "600 K": [0.85, 0.85, 0.88, 1.1], "900 K": [1.0, 1.0, 1.1, 1.3]}, "highest_power_factor_over_relaxation_time_1e10_W_per_m_K2_s": {"300 K": 4.9, "600 K": 9.9, "900 K": 14}, "doping_at_that_power_factor_per_cm3": {"300 K": 4e+19, "600 K": 1e+20, "900 K": 3e+20}, "seebeck_coefficient_at_that_power_factor_microvolt_per_K": {"300 K": 154, "600 K": 166, "900 K": 166}, "gap_of_these_bands_eV": 0.5}, "ground_state": {"method": "r²SCAN", "program": "dft", "energy_above_hull_meV_per_atom": 0, "magnetic_order": "none"}, "notes_on_the_results": {"notes": ["The undoped crystal's own electrons and holes change the coefficient by 10 μV/K or more up to 10¹⁸ per cm³ at 600 K and up to 10¹⁹ at 900 K, and the second set's often at heavier doping and lower temperature too. Those values, of which some even have their sign reversed, hang on the gap, and on giving electrons and holes the same relaxation time. r²SCAN usually makes a gap too narrow. HSE06 gives these bands a gap of 0.57 eV.", "The bands have a gap of 0.50 eV, against a gap of 0.52 eV without spin–orbit coupling.", "Within 0.3 eV of their top, the valence bands have maxima at Γ (one valley) and at Γ (one valley, 0.22 eV lower).", "The sums count the calculated bands' states within 1.2 eV of the band edges, with BoltzTraP2's limit on the Fermi function's argument (fd._FD_XMAX) set to 60. For the second set, our script finds the mean squared velocity at each energy in bins of 0.005 meV, on up to eight randomly shifted k-meshes.", "BoltzTraP2 interpolated the bands from 516 k-points that symmetry leaves distinct, and misses further points near the edges by about 1 meV. The crystal's lattice planes lie up to 10.1 Å apart, so each k-point near a band edge was put on a line of 12 across the zone, at right angles to those planes. As a check, the sums were repeated with lines of half as many, and with a Fourier series that is smoother from one line to the next, each time with other random shifts. That changes the given tables of Seebeck coefficients and conductivities by 4% or less, with a coefficient's size taken as at least 86 μV/K and at most 500. Any that it changes by over 5%, or doesn't give, is null, as is an axis's coefficient wherever its conductivity is. So is any mass or power factor that rests on one, or itself changes by over 10%, or whose best doping isn't settled.", "The remaining notes are on the crystal's structure and ground state.", "Learned potentials relaxed some other structures of this formula and put them higher, and DFT didn't calculate them, so one may still be lower.", "At its size, the gap in r²SCAN is typically 20 to 40% too narrow, by our tests, and can be under half the real one."]}, "run_times": {"this_property": ["r²SCAN+SOC single point with band energies, 6 runs (12 atoms, 54 k-points): from 26 s (bands at 24 k-points) to 5.2 min (bands at 183 k-points) on 16 vCPUs, summing to 11 min.", "BoltzTraP2, band interpolation and Boltzmann transport, 3 runs (12 atoms, 17 bands): from 14 s to 16 s (both of those: 516 irreducible k-points) on 4 vCPUs (AMD EPYC), summing to 46 s.", "BoltzTraP2, band interpolation and search for valleys (12 atoms, 17 bands, 155 irreducible k-points): 4 s on 4 vCPUs (AMD EPYC).", "Together these used 3.1 vCPU-hours."]}}